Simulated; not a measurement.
{"formula": "PrScTeO6", "space_group": "P-31c", "property": "relaxed structure and formation energy", "method": {"name": "r²SCAN", "program": "our DFT code", "known_error": "On compounds of trivalent lanthanides with 4f in the core in our tests, it missed measured volumes by 1.5% and five formation enthalpies by 0.1 eV per atom on average. Its competing phases and elements may have used any of our builds. Put on one zero, their energies agreed within 0.13 meV per atom in nine of ten, but about one magnetic run in fifty ended in another state."}, "notes": ["A learned potential took the relaxation's first steps, and DFT finished it. No distortion of lower symmetry was looked for, except any that an order of spins or orbitals brings, so the crystal may be unstable against one.", "The values with spin–orbit coupling rest on a further run, with no atom moved. All the others leave it out.", "The hull is built from a list of measured and predicted phases of these elements, in the same method. Most of those were relaxed by a learned potential and then loosely by DFT, which in a few left the potential's cell as it was.", "Our list of phases has no other structure of this formula, so none was compared.", "Pr is calculated as trivalent, with its 4f electrons held in the core, so their moment and levels are left out. Its PAW file is pslibrary's, regenerated with an added f projector that was set by agreement with VASP.", "Holding 4f in the core leaves false steps in formation energy from one lanthanide to the next. In our tests against measurement, and relative to La₂O₃, the sesquioxides in plain r²SCAN are bound too weakly by 0.4 eV for each Pr, 0.25 for Nd and 0.1 for Sm, and too strongly by up to 0.1 for Tb to Er and 0.2 for Tm. Gd's and Lu's, with 4f in the valence, are 0.15 and 0.2 too weak on that scale. The steps are smaller in alloys. The energy above the hull mostly cancels these steps. A frozen 4f shell overstates the lanthanides' contraction. In our r²SCAN tests against measured cells, insulators' volumes were typically 2% too large with Pr or Nd and 1 to 2% too small with Dy to Tm, against 0.5% too large with Y, La or Lu. Pr's filled 4f level can really lie above the anions' bands, and narrow the gap greatly. Pr₂O₃'s measured optical gap is 3.9 eV (quoted by Boust et al., arXiv:2110.00400), while in our test HSE06 gave 5.3 with Pr's 4f shell frozen.", "The gap in r²SCAN is usually too narrow, unless a real 4f level lies inside it.", "Its values with spin–orbit coupling are our DFT code's without it, plus the changes that VASP finds in r²SCAN, since our DFT code can't add it with our PAW files that hold 4f electrons in the core."], "values": {"formation_energy_eV_per_atom": -2.667, "energy_above_hull_meV_per_atom": 18, "band_gap_eV": 4.1, "gap_is_direct": false, "least_direct_gap_eV": 4.15, "density_g_per_cm3": 5.43, "volume_Å3_per_atom": 13.9, "magnetic_order_without_4f_moments": "none", "formation_energy_with_spin_orbit_eV_per_atom": -2.659, "band_gap_with_spin_orbit_eV": 4.1, "least_direct_gap_with_spin_orbit_eV": 4.15, "dimensions_of_bonding": 3, "is_polar": false, "nearest_neighbours_Å": {"Te–O": 1.93, "Sc–O": 2.11, "Pr–O": 2.44}, "neighbours": {"Pr": "6 O at 2.44 Å [PrO₆ octahedron]", "Sc": "6 O at 2.11 Å [ScO₆ octahedron, angles 76 to 96°]", "Te": "6 O at 1.93 Å [TeO₆ octahedron, angles 85 to 93°]", "O": "1 Te at 1.93 Å, 1 Sc at 2.11 Å (Te–O–Sc 100°) and 1 Pr at 2.44 Å"}, "shortest_distances_of_other_pairs_Å": {"Pr–Sc": 3.99}, "lowest_mixture_of_other_formulas": [{"formula": "Pr2TeO6", "space_group": "P2_12_12_1", "share_of_atoms": 0.5, "formation_energy_eV_per_atom": -2.674, "structure_is_from": "the Materials Project"}, {"formula": "Sc2TeO6", "space_group": "P321", "share_of_atoms": 0.5, "formation_energy_eV_per_atom": -2.696, "structure_is_from": "the Materials Project"}], "energy_above_that_mixture_meV_per_atom": 18}, "structure": {"cell": {"a": 5.34, "c": 10.131}, "sites": [["Pr", "2b", 0, 0, 0], ["Sc", "2c", "1/3", "2/3", 0.25], ["Te", "2d", "2/3", "1/3", 0.25], ["O", "12i", 0.025, 0.3795, 0.6427]], "relaxed_in": "r²SCAN", "before_relaxation": {"source": "a calculated one from the Alexandria database", "space_group": "P-31c", "cell": {"a": 5.388, "c": 10.178}, "sites": [["Pr", "2b", 0, 0, 0], ["Sc", "2c", "1/3", "2/3", 0.25], ["Te", "2d", "2/3", "1/3", 0.25], ["O", "12i", 0.0237, 0.3775, 0.642]]}}, "notes_on_the_results": {"notes": ["Through its 6 O, Pr shares corners with 6 Sc and 6 Te. Through its 6 O, Sc shares edges with 3 Te, and corners with 6 Pr. Through its 6 O, Te shares edges with 3 Sc, and corners with 6 Pr.", "The formation energy is relative to double hcp Pr, hcp Sc (ferromagnetic in r²SCAN, unlike the real metal; the moments lower that metal by about 40 meV per Sc atom), trigonal Te and O₂ molecules.", "No moments survive from a start with parallel spins.", "The band gap is indirect, from M to Γ. The least direct gap lies at M.", "In VASP's r²SCAN, the gap with spin–orbit coupling is 4.08 eV, against 4.08 eV without it."]}, "run_times": {"relaxation_and_ground_state": ["The learned potential PET-OMat, first guess at the structure, which DFT may not use (18 atoms): 7 s on 4 vCPUs (Intel Xeon).", "Our DFT code, r²SCAN single point, 2 runs (18 atoms): 6 s (48 k-points, spin-polarised) and 7 s (196 k-points) on 4 vCPUs (AMD EPYC).", "Our DFT code, r²SCAN relaxation (18 atoms, 48 k-points, 5 steps): 7 s on 4 vCPUs (AMD EPYC).", "Our DFT code, r²SCAN single point with band energies, 2 runs (18 atoms, 48 k-points): 5 s (bands at 9 k-points) and 7 s (bands at 36 k-points) on 4 vCPUs (AMD EPYC)."]}}